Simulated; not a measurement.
{"formula": "ScMg2", "space_group": "Cmcm", "property": "Bader charges", "method": {"name": "r²SCAN, with Bader's analysis of the density", "program": "our DFT code", "known_error": "In our tests on over 100 crystals, our DFT code's and VASP's mean charges of an element differed by 0.01 e in the median, and by about 0.3 e at most, in perchlorates, where our DFT code's match a calculation with all the electrons."}, "notes": ["Sites are numbered by element in the order of the structure's list, and are given only where an element's atoms differ by 0.05 e or more.", "A Bader charge is not an oxidation state: in a salt it's usually smaller, and in an alloy it also counts how the atoms share the space.", "Our own script averages the atoms' charges, and gives any maximum of the density on a bond between two like atoms of a non-metal or metalloid to those atoms.", "Electrons between the atoms, as in an electride, count as an atom's unless the density has a maximum there."], "caution": "The crystal's structure or ground state is in some doubt; see the notes after the results.", "values": {"mean_charges_e": {"Sc": 0.79, "Mg": -0.4}, "charges_of_unlike_sites_e": {"Mg1": -0.24, "Mg2": -0.55}, "mean_basin_volumes_Å3": {"Sc": 19.0, "Mg": 25.3}}, "structure": {"cell": {"a": 3.283, "b": 16.404, "c": 5.173}, "sites": [["Sc", "4c", 0, 0.0583, 0.25], ["Mg", "4c", 0, 0.3909, 0.25], ["Mg", "4c", 0, 0.7263, 0.25]], "relaxed_in": "r²SCAN", "starting_structure": "a calculated one from the Materials Project"}, "ground_state": {"method": "r²SCAN", "program": "our DFT code", "energy_above_hull_meV_per_atom": 15, "magnetic_order": "ferromagnetic", "kind_of_order_is_decided_in_this_method": false}, "notes_on_the_results": {"notes": ["The remaining notes are on the crystal's structure and ground state.", "Another structure of this formula, one built by analogy in space group I4/mmm, lies 8 meV per atom below the crystal.", "The magnetic order is undecided, since the lowest states are too close to rank with confidence. DFT often gives a metal weak moments that the real one lacks, so this one's may not be real."]}, "run_times": {"this_property": ["Our DFT code, r²SCAN single point with Bader charges (6 atoms, 630 k-points, spin-polarised): 2.6 min on 4 vCPUs (Intel Xeon)."]}}